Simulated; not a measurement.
{"formula": "RbP", "space_group": "Pnma", "property": "plasma frequency and Fermi velocity", "method": {"name": "r²SCAN+rVV10", "program": "The DFT code and BoltzTraP2 26.3.1", "known_error": "In our tests on 28 metals, its plasma frequencies missed the measured ones by 13% in the median and were mostly too high, most of all in the magnets Fe and FeSn, at 1.7 and 2.6 times the measured."}, "notes": ["BoltzTraP2 interpolated the bands from 3850 irreducible k-points. The sums over the Fermi surface are at 300 K, without spin–orbit coupling. The plasma frequency is Drude's, unscreened. All electrons are taken to have one mean free path λ, which isn't calculated. Correlations that make electrons heavier are left out."], "caution": "Some of these results are doubtful; see the notes after them.", "structure": {"cell": {"a": 19.354, "b": 3.845, "c": 6.39}, "sites": [["Rb", "4c", 0.0351, 0.25, 0.2354], ["Rb", "4c", 0.2855, 0.25, 0.9177], ["P", "4c", 0.1118, 0.25, 0.7392], ["P", "4c", 0.3617, 0.25, 0.4176]], "relaxed_in": "r²SCAN+rVV10", "starting_structure": "a calculated one from the Open Quantum Materials Database"}, "values": {"plasma_frequency_eV": 3.22, "rms_fermi_velocity_1e5_m_per_s": 6.72, "resistivity_times_mean_free_path_1e-16_ohm_m2": 36.0, "lowest_plasma_frequency_eV": 0.33, "highest_plasma_frequency_eV": 5.43, "resistivity_times_mean_free_path_along_best_axis_1e-16_ohm_m2": 13.6, "resistivity_times_mean_free_path_along_worst_axis_1e-16_ohm_m2": null}, "ground_state": {"method": "r²SCAN+rVV10", "program": "dft", "energy_above_hull_meV_per_atom": 89, "magnetic_order": "none"}, "notes_on_the_results": {"notes": ["The plasma frequency is 5.43 eV along b, 1.23 along a and 0.33 along c, with a root mean square of 3.22. On their own k-mesh, these sums have 0.26 states per eV and atom at the Fermi level.", "The resistivity times λ is 13.6 × 10⁻¹⁶ Ω m² along b, 110 along a and 1200 along c, with a harmonic mean of 36.0. A product of over 999 isn't given as a value, since it is only rough, and the k-mesh's noise can make it far too low.", "Its free electrons move almost only along one direction. Such a metal often opens a gap by a Peierls distortion, which needs a larger cell or less symmetry than the relaxation allows.", "The remaining notes are on the crystal's structure and ground state.", "The crystal's relaxation began in space group P2_12_12_1 with 16 atoms in the primitive cell, and ended within 0.03 Å of the higher symmetry of space group Pnma.", "Another structure of this formula, one built by analogy with a form of RbSb, in space group P2_1/c, lies 86 meV per atom below the crystal."]}, "run_times": {"this_property": ["r²SCAN+rVV10 single point with band energies, 13 runs (16 atoms, 108 k-points): from 18 s (bands at 100 k-points) to 94 s (bands at 1,283 k-points) on 16 vCPUs, summing to 9.8 min.", "BoltzTraP2, band interpolation and Boltzmann transport, 5 runs (16 atoms, 8 bands): from 2 s (100 irreducible k-points) to 15 s (1,428 irreducible k-points) on 4 vCPUs (AMD EPYC), summing to 27 s.", "BoltzTraP2, band interpolation and Boltzmann transport (16 atoms, 8 bands, 3,850 irreducible k-points): 54 s on 32 vCPUs (Intel Xeon).", "Together these used 3.1 vCPU-hours."]}}